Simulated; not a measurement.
{"formula": "AgAu3Zn8", "space_group": "Fmmm", "property": "optical response and colour of a metal", "method": {"name": "r²SCAN", "program": "dft", "known_error": "In our tests on 21 metals, its reflectance near 633 nm missed the measured one by 4 percentage points in the median, but by 19 to 28 in copper, TiN and AuAl₂, and in an earlier test by 38 in VN."}, "notes": ["The spectrum is that of independent particles, without local fields or spin–orbit coupling. The free electrons' damping isn't calculated, but taken as 0.1 eV. The transitions between bands are smeared by 0.1 eV, and their lifetimes, which would smooth peaks and dips, are left out.", "A reflectance is a flat surface's at normal incidence, and the colour is that of its mirror reflection in daylight. They and ε are means over polarisations. The film is free-standing and has that mean ε, and the sunlight is AM1.5G. The sphere is far smaller than the wavelength, and a value for a range is a mean over photon energy.", "r²SCAN puts the filled d bands of Au too high, so any transitions from them begin too low, in a true metal by some tenths of an eV.", "The lowest plasmon is taken as the first energy at which ε₁ rises through zero with an ε₂ under 2, or under 5 if that zero is sharp. The strongest peak of energy loss can lie far higher. Over 8 eV ε₁ often grazes zero, so the plasmon can be many eV wide, and another zero could have counted. Its energy hasn't been tested against measurement."], "values": {"unscreened_plasma_energy_of_free_electrons_eV": 7.84, "least_unscreened_plasma_energy_over_polarisations_eV": 6.9, "polarisation_of_plasmon_and_onset": "along b", "lowest_plasmon_eV": 8.05, "interband_onset_eV": null, "reflectance_percent": {"450 nm": 61, "550 nm": 79, "633 nm": 81, "650 nm": 81}, "permittivity_at_633_nm": {"ε1": -18, "ε2": 14}, "interband_ε2": {"0.5 eV": 59, "0.75 eV": 36, "1 eV": 27, "1.25 eV": 22, "1.5 eV": 16, "2 eV": 13, "3 eV": 9.4, "5 eV": 4.2}, "plasmonic_quality_−ε1/ε2_at_633_nm": 1.3, "colour_CIELAB": {"L*": 91, "a*": -3, "b*": 12, "C*": 12}, "sunlight_absorbed_by_an_opaque_piece_percent": 20, "daylight_through_a_10_nm_film_percent": 28, "width_of_hyperbolic_range_eV": 0.0, "absorption_of_a_small_sphere_in_water_um2_per_um3": {"400 to 700 nm": 18, "700 to 1350 nm": 2.2}, "mean_interband_ε2_from_800_to_2500_nm": 30}, "structure": {"cell": {"a": 6.279, "b": 8.806, "c": 14.405}, "sites": [["Ag", "4a", 0, 0, 0], ["Au", "4b", 0, 0, 0.5], ["Au", "8f", 0.25, 0.25, 0.25], ["Zn", "16m", 0, 0.2486, 0.4009], ["Zn", "16n", 0.2462, 0, 0.1516]], "relaxed_in": "r²SCAN", "starting_structure": "a calculated one from the Alexandria database"}, "ground_state": {"method": "r²SCAN", "program": "dft", "energy_above_hull_meV_per_atom": 52, "magnetic_order": "none"}, "notes_on_the_results": {"notes": ["The free electrons' plasma energy is 7.84 eV (6.9 along a, 8.3 along b and 8.2 along c). The plasmon is given for light polarised along b, where the crystal conducts best. With the transitions between bands, the lowest plasmon lies at 8.05 eV, where that polarisation's ε₁ rises through zero and ε₂, with the free electrons' part, is 2.0.", "Up to 8 eV, the mean ε₂ of the transitions between bands has a local peak of 9.5 at 3.0 eV. For light polarised along b, the ε₂ of the transitions between bands is already over 1 at 0.3 eV, the lowest energy that is looked at, so no onset is given. A clear window, in which it stays under 1 just above the plasmon, is looked for only where the plasmon lies under 5 eV.", "At 633 nm, by axis, ε is −13 + 26i along a, −22 + 5.4i along b and −20 + 9.6i along c. Depending on the polarisation, it reflects 68% along a, 91% along b and 83% along c, a contrast of 23 points.", "The absorption of a small sphere of it in water has no strong, clear peak between 0.5 and 5 eV, but rises to 127 μm² per μm³ by 5 eV. The sphere's plasmon needs ε₁ near −3.5 and a small ε₂.", "The remaining notes are on the crystal's structure and ground state.", "The crystal's relaxation began in space group Fmm2 with 12 atoms in the primitive cell, and ended within 0.03 Å of the higher symmetry of space group Fmmm."]}, "run_times": {"this_property": ["r²SCAN single point with independent-particle optics (12 atoms, 300 k-points, 150-point k-mesh for the optics, 148 bands, k·p interpolation between the k-points): 3.0 min on 4 vCPUs (Intel Xeon)."]}}